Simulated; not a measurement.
{"formula": "BaNiF4", "space_group": "Cmc2_1", "property": "the electronic and static permittivities, Born charges and optical vibrations at Γ", "method": {"name": "the dielectric response, starting from the crystal as relaxed in PBE", "program": "our DFT code", "run_in": "PBE", "as_run": ["Our DFT code calculated the response to a field and the vibrations at Γ by perturbation theory in PBE, for the relaxed crystal, in its magnetic order and averaged over that order's domains."], "by_quantity": ["birefringence: PBE, of the electrons alone, at long wavelengths; in size", "refractive index: PBE, of the electrons alone, at long wavelengths"], "in_general": "Perturbation theory gives the electronic permittivity and, except in most magnets, the Born charges. Where it can't take the ground state's functional, another stands in. Harmonic vibrations give the ions' part. Against measurements, r²SCAN's electronic permittivity was typically 5% off (HSE06's 2%), at worst 31% high or 66% low, and the top frequency 3%. Across 120 crystals, r²SCAN's static permittivity was typically 4% off below 20, and 21% above. Our DFT code gives the electrons' response and force constants. A repeat uses VASP. Our own scripts take slopes where runs give only forces or Berry phases, impose symmetry and sum rules, find the modes, and apply Gonze and Lee's formulas."}, "notes": ["Our DFT code calculated the response to a field and the vibrations at Γ by perturbation theory in PBE, for the relaxed crystal, in its magnetic order and averaged over that order's domains."], "structure": {"cell": {"a": 4.194, "b": 14.801, "c": 5.867}, "sites": [["Ba", "4a", 0, 0.147, 0], ["Ni", "4a", 0, 0.4134, 0.0428], ["F", "4a", 0, 0.0814, 0.55], ["F", "4a", 0, 0.3021, 0.2358], ["F", "4a", 0, 0.3366, 0.767], ["F", "4a", 0, 0.473, 0.3588]], "relaxed_in": "PBE", "starting_structure": "a measured one from the Crystallography Open Database"}, "values": {"electronic_permittivity": 3.0, "static_permittivity": 12.8, "refractive_index": 1.732, "birefringence": 0.204, "lowest_optical_vibration_at_Γ_in_cm⁻¹": 44, "highest_vibration_at_Γ_without_the_longitudinal_shift_in_cm⁻¹": 448, "highest_vibration_at_Γ_with_the_longitudinal_shift_in_cm⁻¹": 466}, "notes_on_the_results": {"notes": ["Electronic permittivity ε∞, with the ions held: 3.40 along a, 2.69 along b and 2.91 along c, with a mean of 3.00. Well below the gap and above the vibrations, the mean gives a refractive index of 1.732, and the birefringence is 0.204.", "Born charges in e, as means over directions: Ba +2.70 (principal values +2.35, +2.87 and +2.89), Ni +2.11, F1 −1.20 (principal values −1.95, −0.98 and −0.67), F2 −1.27 (principal values −1.54, −1.20 and −1.08), F3 −1.25 (principal values −1.60, −1.20 and −0.94), F4 −1.10 (principal values −1.56, −0.86 and −0.86). For a shift and a field along c they are +2.75, +2.18, −0.95, −1.20, −1.49 and −1.29.", "Static permittivity, with the ions free and the cell held: 9.88 along a, 19.2 along b and 9.35 along c, with a mean of 12.8. Of the 9.79 that the ions add to the mean, 4.19 comes from the vibration at 44 cm⁻¹ (kinetic energy 58% Ba and 32% F) and 1.06 from that at 219 cm⁻¹ (65% F and 33% Ni). The polar vibrations' mean frequency, weighted by what each adds and taken over inverse squares, is 62 cm⁻¹.", "Optical vibrations at Γ, without the longitudinal shift, run from 44 to 448 cm⁻¹, and number 33. The lowest one's kinetic energy is 58% Ba and 32% F, and the highest one's 94% F. With the field that a long polar wave brings, the highest frequency in any direction is 466 cm⁻¹, and that vibration's kinetic energy is 74% F and 25% Ni."]}, "run_times": {"this_calculation": ["Our DFT code, PBE DFPT Γ-point phonons, permittivity and Born charges with their ground state (24 atoms, 48 k-points, 64-point k-mesh for the field's response in a reduced basis, spin-polarised): 67 min on 16 vCPUs (AMD EPYC)."]}}